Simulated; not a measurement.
{"formula": "Y6Sn2TeSe3", "space_group": "C2/m", "property": "orbital make-up of the electronic states", "method": {"name": "r²SCAN+rVV10, with Löwdin's projections of the states", "program": "our DFT code", "known_error": "In our tests on 61 crystals, our DFT code and VASP agreed within 0.05 eV on a centre and 1 point on a share nine times in ten, but another choice of orbitals often changes a share by 10 to 60% of itself, and typically moves a centre by 0.1 eV, or by 0.3 for an early metal's d and 0.7 for a metal's p."}, "notes": ["Our DFT code projects the states on free atoms' orbitals, made orthogonal by Löwdin's method, and our own script averages over energy, so counts and shares are approximate.", "A shell's centre is the mean energy of the middle 80% of its filled states, over all its element's atoms, and its marks are the means around their 10% and 90% points. Its count includes its share of the bonds, so a formally empty shell has one too.", "Energies are from the Fermi level, and states are counted down to −17 eV. A shell may have gaps between its marks, so its centre is a mean and needn't be a level. Weight in a distant band can pull a mark far out, and the centre too.", "Densities of states are of both spins, and are converged to about 5%, except beside narrow peaks and in dips. Those at the Fermi level are averaged over about 0.1 eV, so beside a steep edge they take in its tail.", "The rest of the states lies in shells that aren't named, such as most elements' outer s, or in no orbital, as between the atoms. Most metals' empty p shells aren't projected on, so their neighbours' counts and shares take in part of that weight.", "The d shell of Y is wide enough to take in part of the neighbours' states, so its weight in the filled states and at the Fermi level can be too high.", "These states are calculated without spin–orbit coupling, which would split Se 4p, Sn 5p and Te 5p."], "structure": {"cell": {"a": 18.397, "b": 4.229, "c": 8.462, "beta": 102.87}, "sites": [["Y", "4i", 0.1654, 0, 0.5863], ["Y", "4i", 0.1715, 0, 0.0859], ["Y", "4i", 0.499, 0, 0.7336], ["Sn", "4i", 0.3335, 0, 0.6672], ["Te", "2a", 0, 0, 0], ["Se", "2c", 0, 0, 0.5], ["Se", "4i", 0.3359, 0, 0.1651]], "relaxed_in": "r²SCAN+rVV10", "starting_structure": "a calculated one from the Alexandria database"}, "values": {"filled_shells": {"Y 4d": {"electrons_per_atom": 2.1, "centre_eV": -3.12, "lower_mark_eV": null, "upper_mark_eV": -0.5}, "Sn 5s": {"electrons_per_atom": 1.3, "centre_eV": -7.47, "lower_mark_eV": -8.0, "upper_mark_eV": -5.9}, "Sn 5p": {"electrons_per_atom": 3.2, "centre_eV": -1.81, "lower_mark_eV": -3.5, "upper_mark_eV": -0.9}, "Te 5s": {"electrons_per_atom": 1.6, "centre_eV": -12.67, "lower_mark_eV": -12.8, "upper_mark_eV": -12.3}, "Te 5p": {"electrons_per_atom": 4.5, "centre_eV": -4.28, "lower_mark_eV": -5.5, "upper_mark_eV": -3.2}, "Se 4p": {"electrons_per_atom": 4.6, "centre_eV": -4.85, "lower_mark_eV": -5.8, "upper_mark_eV": -3.8}}, "states_at_the_fermi_level_per_eV_per_atom": 0.3, "mean_states_per_eV_per_atom_in_ranges_from_the_fermi_level": {"−1.5 to 0 eV": 0.34, "−0.3 to 0 eV": 0.29, "0 to 0.3 eV": 0.31, "0 to 1.5 eV": 0.54}, "shares_at_the_fermi_level_percent": {"Y 4d": 79, "Sn 5p": 9, "Se 4p": 4, "Te 5p": 2, "the rest": 6}, "states_at_the_fermi_level_per_eV_per_atom_of_its_element": {"Y 4d": 0.47, "Sn 5s": 0.002, "Sn 5p": 0.16, "Te 5s": 0.004, "Te 5p": 0.074, "Se 4p": 0.053}}, "ground_state": {"method": "r²SCAN+rVV10", "program": "our DFT code", "energy_above_hull_meV_per_atom": 31, "magnetic_order": "none"}, "notes_on_the_results": {"notes": ["Part of Y 4d lies far down, among the s bands, which pull its lower mark down to −8.5 eV, so that isn't given as a value.", "Within 1.5 eV of the Fermi level the density of states, per eV and atom and averaged over about 0.1 eV, is highest (0.87) at +1.40 eV. Within 1.5 eV of the Fermi level it is lowest (0.20) at −0.55 eV."]}, "run_times": {"this_property": ["Our DFT code, r²SCAN+rVV10 single point with density of states (12 atoms, 405 k-points, 2,048-point k-mesh for the density of states): 2.2 min on 16 vCPUs (AMD EPYC)."]}}